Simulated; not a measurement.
{"formula": "Sr2SnO4", "space_group": "Pbam", "property": "orbital make-up of the electronic states", "method": {"name": "r²SCAN, with Löwdin's projections of the states", "program": "our DFT code", "known_error": "In our tests on 61 crystals, our DFT code and VASP agreed within 0.05 eV on a centre and 1 point on a share nine times in ten, but another choice of orbitals often changes a share by 10 to 60% of itself, and typically moves a centre by 0.1 eV, or by 0.3 for an early metal's d and 0.7 for a metal's p."}, "notes": ["Our DFT code projects the states on free atoms' orbitals, made orthogonal by Löwdin's method, and our own script averages over energy, so counts and shares are approximate.", "A shell's centre is the mean energy of the middle 80% of its filled states, over all its element's atoms, and its marks are the means around their 10% and 90% points. Its count includes its share of the bonds, so a formally empty shell has one too.", "What a shell has below the lowest energy that is counted, as in the 2s bands of N, O and F, is left out, so its count can be short.", "Energies are from the valence-band top, and states are counted down to −12 eV, or −17 for Sn 5s. A shell may have gaps between its marks, so its centre is a mean and needn't be a level. Weight in a distant band can pull a mark far out, and the centre too.", "The shares of the highest filled and the lowest empty state are means over any states that are degenerate with them. Those within 0.3 eV can differ, since a flatter band nearby can outweigh that state.", "The empty d shell of Sr is projected on for the shares, and not for the counts.", "The d shell of Sr is wide enough to take in part of the neighbours' states, so its weight in the filled states can be too high.", "These states are calculated without spin–orbit coupling, which would split Sn 5p.", "The remaining notes are on the crystal's structure and ground state.", "The gap in r²SCAN is typically 20 to 30% too narrow, by our tests."], "caution": "Some of these results are doubtful; see the notes after them.", "values": {"filled_shells": {"Sn 5s": {"electrons_per_atom": 0.7, "centre_eV": -5.29, "lower_mark_eV": -7.7, "upper_mark_eV": -4.7}, "Sn 5p": {"electrons_per_atom": 0.9, "centre_eV": -2.78, "lower_mark_eV": -3.3, "upper_mark_eV": -1.9}, "O 2p": {"electrons_per_atom": 5.2, "centre_eV": -1.19, "lower_mark_eV": -3.4, "upper_mark_eV": -0.3}}, "shares_within_0.3_eV_of_the_valence_band_top_percent": {"O 2p": 94, "Sr 4d": 4, "the rest": 3}, "shares_within_0.3_eV_of_the_conduction_band_bottom_percent": {"Sn 5s": 19, "Sr 4d": 15, "O 2p": 14, "the rest": 52}, "shares_of_the_highest_filled_state_percent": {"O 2p": 95, "Sr 4d": 3, "the rest": 1}, "shares_of_the_lowest_empty_state_percent": {"Sn 5s": 19, "Sr 4d": 14, "O 2p": 11, "the rest": 57}}, "structure": {"cell": {"a": 6.088, "b": 10.101, "c": 3.371}, "sites": [["Sr", "4g", 0.0705, 0.3199, 0], ["Sn", "2b", 0, 0, 0.5], ["O", "4g", 0.2133, 0.0499, 0], ["O", "4h", 0.1289, 0.8154, 0.5]], "relaxed_in": "r²SCAN", "starting_structure": "a calculated one from the Alexandria database"}, "ground_state": {"method": "r²SCAN", "program": "our DFT code", "energy_above_hull_meV_per_atom": 36, "magnetic_order": "none"}, "notes_on_the_results": {"notes": ["The rest of the states lies in shells that aren't named, such as most elements' outer s, or in no orbital, as between the atoms. At the conduction-band bottom it is so large that the named shells are a poor description. Most metals' empty p shells aren't projected on, so their neighbours' counts and shares take in part of that weight.", "The remaining notes are on the crystal's structure and ground state.", "The crystal lies 36 meV per atom above another structure of this formula, one from the Materials Project in space group P4_2/ncm."]}, "run_times": {"this_property": ["Our DFT code, r²SCAN single point with density of states, 2 runs (14 atoms, 96 k-points, 918-point k-mesh for the density of states): 21 to 23 s each on 16 vCPUs (AMD EPYC).", "Of these, the runs added for the analysis of the shells (methods run: r²SCAN) used 6.1 vCPU-minutes.", "Of these, the runs added for the analysis of the band edges (methods run: r²SCAN) used 5.6 vCPU-minutes.", "A calculation may also rest on runs that weren't added for it."]}}